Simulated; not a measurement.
{"step": "SiH2OC(CH3)(CHC(CH3)(O))* → SiHOC(CH3)(CHC(CH3)(O))* + H*", "face": "Mo(110)", "about": "Part of a network of reactions for the thermal atomic layer deposition of Mo on itself. The slab was cut from the crystal at rev-vdW-DF2's lattice (a = 3.149 Å), and is 6.7 Å thick, with its lowest 50% of atoms held. In rev-vdW-DF2's tests of this slab with Cl, CO and an adatom, a finer k-mesh than the energies' moved an energy of adsorption by up to 0.03 eV (1.5%), a wider cell (where the site was the same) by 0.02 eV (0.8%), and more held layers by 0.02 eV (0.9%), where the percentages are of those energies' mean size. ", "method": "Plane-wave PAW DFT in our DFT code. rev-vdW-DF2 made the structures and vibrations, from starts that learned potentials proposed, and r²SCAN+rVV10, optB88-vdW and RPBE are single points on those structures. optB88-vdW is close kin to rev-vdW-DF2, so their agreement shows little, and RPBE has no dispersion, so it binds large fragments too weakly. A star marks what is adsorbed. Each fragment is alone in its cell on a clean face, where a film that grows is crowded and rough. Energies are electronic, with no zero-point energy unless they say so. The slab is Mo64, with its lowest 32 atoms held, in a cell of 1.12 nm² by 25 Å, with a dipole correction. Its k-mesh is 2×2 shifted for structures and 3×3 for energies, which are extrapolated from a Gaussian smearing of 0.2 eV. Each energy had a search for lower electronic states. rev-vdW-DF2's also tested for a magnet, and the other methods have spin only where it found one. Wavenumbers are with the slab held still, so by the reduced mass the stretch of a bond to one of its atoms is too low, by up to about half where that atom is much the lighter. Reactants and products are each at their lowest found, and apart, from runs that aren't among those timed here. Atoms count as bonded within 1.22 times the sum of their covalent radii plus 0.1 Å, and hollows of different stacking aren't told apart.", "search": "The learned potential PET-MAD began 18 scans and 40 guesses with the bonds half made, and refined the lowest, which it also tried at 24 other places. Another learned potential climbed from 32 copies of the lowest tops. DFT tried 3 of the lowest paths, and a lower one may exist. Moves between sites and conformers are taken to be faster than the step. One calculator jumped between all these structures, which is the likely cause of any warning on its trajectory's energy.", "known_errors": ["Against 15 barriers of small molecules on Ru, Rh, Ir and NiAl, derived from measurements (three are those of functionals that match molecular beams, one of them RPBE), the mean absolute error was 0.41 eV (46% of the mean size) in rev-vdW-DF2, 0.50 (55%) in r²SCAN+rVV10, 0.35 (39%) in optB88-vdW and 0.16 (18%) in RPBE. On average rev-vdW-DF2 put the 7 from the gas 0.56 eV (77%) too low, the 5 splittings on the surface 0.29 eV (31%) too low and the 3 recombinations 0.28 eV (22%) too high. In rev-vdW-DF2, 29 differences between them of over 0.2 eV (0.87 on average) were 58% off, and 86% had the right sign. So rev-vdW-DF2 missed our pass mark (0.2 eV and 25%, with differences under 50% off and 85% right in sign). RPBE met it. Trends between faces are barely tested. No measured case had a halogen, a precursor or a large ligand, or was on Mo or a silicide.", "A random 162 steps were searched again on PET-MAD alone, about three times as hard and from another seed. In rev-vdW-DF2 its top was over 0.1 eV lower (about 14% of a typical barrier) in 24, and that much higher in 11. Only 10 of the lower ones were converged saddles that lead to the products, and those were at most 0.5 eV lower.", "As a test of the program alone, VASP made r²SCAN+rVV10 single points on the same structures for 1099 steps of smaller fragments without spin. Its barriers differed from our DFT code's by a mean 0.004 eV (0.6% of their mean size), and by at most 0.03."], "outcome": "The top is a saddle that was converged on DFT's forces, with a negative curvature along its mode. DFT relaxations from its two sides gave the structures before and after it. Those could stop at 0.05 eV/Å, so either may be a shelf and no true minimum.", "top_above_the_reactants_eV": {"rev-vdW-DF2": 0.09, "r²SCAN+rVV10": 0.01, "optB88-vdW": 0.17, "RPBE": 0.17, "range": "0.16 eV, 145% of their mean size (0.16 eV without RPBE)"}, "reaction_energy_eV": {"rev-vdW-DF2": -0.22, "r²SCAN+rVV10": -0.25, "optB88-vdW": -0.22, "RPBE": -0.21, "range": "0.04 eV, 18% of their mean size (0.03 eV without RPBE)", "signs": "agree"}, "rates": {"about": "By transition-state theory, at kT/h over the highest in free energy of the top and the two sides, with no tunnelling, diffusion or count of equivalent paths. Where two fragments meet, a constant is per site, and is to be multiplied by both coverages. The adsorbate's atoms vibrate harmonically on a rigid slab, with imaginary modes and those under 50 cm⁻¹ raised to that, which understates the entropy of what is loosely bound.", "°C": [200, 300, 400], "forward": {"rev-vdW-DF2_zero_point_change_to_the_top_eV": -0.1, "rev-vdW-DF2_prefactor_over_the_top_at_300_°C_per_s": "1.2e+13", "log10_rate_constant_per_s": {"rev-vdW-DF2": [13.0, 13.1, 13.1], "r²SCAN+rVV10": [13.0, 13.1, 13.1], "optB88-vdW": [12.3, 12.5, 12.6], "RPBE": [12.3, 12.5, 12.6], "range": [0.7, 0.6, 0.5], "range_without_RPBE": [0.7, 0.6, 0.5]}}, "backward": {"rev-vdW-DF2_zero_point_change_to_the_top_eV": -0.07, "rev-vdW-DF2_prefactor_over_the_top_at_300_°C_per_s": "8.3e+12", "log10_rate_constant_per_s": {"rev-vdW-DF2": [10.1, 10.6, 11.0], "r²SCAN+rVV10": [9.8, 10.4, 10.9], "optB88-vdW": [9.5, 10.1, 10.6], "RPBE": [9.5, 10.2, 10.6], "range": [0.6, 0.5, 0.4], "range_without_RPBE": [0.6, 0.5, 0.4]}}}, "in_rev-vdW-DF2": {"apart": {"SiH2OC(CH3)(CHC(CH3)(O))*": "C to 1 Mo (×2); O to 2 Mo (×2); C to 2 Mo; Si to 3 Mo; H to 1 Mo", "SiHOC(CH3)(CHC(CH3)(O))*": "C to 1 Mo (×2); O to 2 Mo (×2); C to 2 Mo; Si to 4 Mo", "H*": "H to 3 Mo"}, "along_the_path": {"before": {"eV_against_the_top_on_the_structures_mesh": -0.05, "parting_Si15–H16_Å": 1.68, "bonded": "C to 2 Mo (×3); O to 3 Mo; O to 2 Mo; Si to 3 Mo; H to 1 Mo"}, "top": {"eV_against_the_top_on_the_structures_mesh": 0.0, "parting_Si15–H16_Å": 2.0, "bonded": "C to 2 Mo (×3); O to 3 Mo; O to 2 Mo; Si to 3 Mo; H to 1 Mo"}, "after": {"eV_against_the_top_on_the_structures_mesh": -0.3, "parting_Si15–H16_Å": 3.29, "bonded": "C to 2 Mo (×3); O to 3 Mo; O to 2 Mo; Si to 3 Mo; H to 3 Mo"}}, "at_the_top": {"bonds_to_the_slab_Å": {"C5–Mo(s)": [2.35, 2.48], "O6–Mo(s)": [2.19, 2.2, 2.26], "C7–Mo(s)": [2.22, 2.45], "C9–Mo(s)": [2.29, 2.66], "O14–Mo(s)": [2.26, 2.28], "Si15–Mo(s)": [2.46, 2.61, 2.65], "H16–Mo(s)": [1.82]}, "own_bonds_Å": {"C1–C5": 1.51, "C5–O6": 1.45, "C5–C7": 1.48, "C7–C9": 1.47, "C9–C10": 1.5, "C9–O14": 1.47, "O14–Si15": 1.9, "Si15–H17": 1.5}, "bader_charge_e": -2.1, "bader_charges_e": {"C1": 0.03, "C5": 0.17, "O6": -1.1, "C7": -0.33, "C9": 0.17, "C10": 0.04, "O14": -1.23, "Si15": 1.04}, "work_function_eV": {"clean": 4.84, "with_it": 4.08}, "d_band_centre_of_the_bonded_atoms_when_clean_eV": -0.21, "largest_move_of_a_slab_atom_Å": 0.15, "wavenumbers_cm-1": "571i 109 128 135 164 182 198 208 225 230 266 275 291 331 360 367 402 457 464 479 511 526 556 675 695 762 788 895 942 994 1019 1039 1069 1131 1195 1280 1344 1355 1407 1417 1421 1431 1556 2091 2653 2907 2909 2979 2986 3029 3040", "structure_Å": "C1 0.00 0.00 3.19; H2 0.04 0.68 4.07; H3 -1.05 -0.29 3.02; H4 0.56 -0.91 3.42; C5 0.58 0.68 1.97; O6 -0.30 1.72 1.47; C7 1.93 1.27 1.94; H8 1.98 2.36 2.23; C9 3.16 0.49 2.09; C10 3.45 -0.40 3.27; H11 2.66 -1.16 3.37; H12 4.40 -0.94 3.13; H13 3.50 0.19 4.21; O14 4.29 1.38 1.80; Si15 6.19 1.29 1.96; H16 5.93 3.23 1.59; H17 6.27 1.29 3.46; Mo(s) -0.65 0.08 0.06; Mo(s) 2.09 0.01 0.12; Mo(s) -1.62 2.72 0.04; Mo(s) 1.20 2.71 0.09; Mo(s) 4.81 0.06 0.04; Mo(s) 3.84 2.71 0.01; Mo(s) 7.50 0.03 0.09; Mo(s) 6.70 2.72 0.02"}}, "run_times": ["a search for a fragment's poses with the learned potential PET-MAD (81 atoms): 450 s on 16 vCPUs (AMD EPYC).", "a search for a step's saddles with the learned potential PET-MAD (81 atoms): 358 s on 16 vCPUs (AMD EPYC).", "rev-vdW-DF2 search for a saddle and its ends in our DFT code, with the learned potential PET-MAD choosing the steps (81 atoms): 920 s on 16 vCPUs (AMD EPYC).", "rev-vdW-DF2 relaxation of a slab in our DFT code (64 atoms): 29 s on 16 vCPUs (AMD EPYC).", "rev-vdW-DF2 single point on a slab in our DFT code, with a search for lower electronic states, 3 runs (64 to 81 atoms): 20 to 485 s each on 16 vCPUs (AMD EPYC, Intel Xeon).", "r²SCAN+rVV10 single point on a slab in our DFT code, with a search for lower electronic states, 2 runs (64 to 81 atoms): 132 to 166 s each on 16 vCPUs (AMD EPYC).", "optB88-vdW single point on a slab in our DFT code, with a search for lower electronic states, 2 runs (64 to 81 atoms): 41 to 147 s each on 16 vCPUs (AMD EPYC, Intel Xeon).", "RPBE single point on a slab in our DFT code, with a search for lower electronic states, 2 runs (64 to 81 atoms): 45 to 52 s each on 16 vCPUs (AMD EPYC).", "searches for saddles and their ends with a learned potential, and not DFT (81 atoms): 9 s on one shared H100.", "rev-vdW-DF2 force constants of an adsorbate by finite differences in our DFT code, 3 runs (81 atoms): 498 to 831 s each on 16 vCPUs (AMD EPYC, Intel Xeon)."]}